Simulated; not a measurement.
{"property": "core-level binding energies and their shifts (XPS)", "surface": "bare Ru(0001)", "species": "NF3 (nitrogen trifluoride), after a reaction on the surface. It is split into N (bonded to the surface's Ru) and 3 × F (bonded to the surface's Ru). Within the adsorbate 3 F–N bonds opened.", "series": ["Core levels of the products of the adsorption of fluorinating gases on bare Ru(0001), changing the gas", "Core levels of the products of the adsorption of the compounds MF3 on bare Ru(0001), changing the central atom M", "Core levels of the products of the adsorption of NF3 on the close-packed faces of bare metals, changing the metal", "Core levels of the products of the adsorption of NF3 on the metals, nitrides and oxides that meet in selective deposition, changing the surface", "Core levels of the products of the adsorption of NF3 on Ru(0001), changing how the surface is ended"], "slab": "The slab was cut from the bulk crystal, with 4 atomic layers. The lowest 2 are held at the bulk's places. Here its cell has 64 Ru, N and 3 F in all, on 1.01 nm², which makes 0.99 of the added species per nm².", "definition": "A binding energy is the energy that takes one electron out of that atom's core shell, with the other electrons relaxed and the nuclei held, as in the main line of an X-ray photoelectron spectrum (XPS). It counts from the Fermi level. For a shift from a gas, the clean face's work function is added. A shift is this line less the other, so that a positive one is a higher binding energy. Its initial-state part is the change in the depth of the shell's Kohn–Sham level without a hole, and its final-state part is the rest, which is negative where the hole is better screened. Satellites, multiplets and vibrations are left out.", "method": "Plane-wave PAW DFT in VASP 6.6.1, in r²SCAN, RPBE and PBEsol, all on that one structure, with a cutoff of 450 eV, real-space projectors, Gaussian smearing of 0.15 eV, a shifted 3×3 mesh, and the Coulomb kernel cut off across the vacuum. The PAW files are Ru, N_GW and F. Each energy is the difference of two self-consistent total energies, with and without the hole (ΔSCF). The hole is spherical and has no spin, and the rest of the core is frozen. The runs have no spin. The electron goes to the Fermi level. Our own classical correction, for a charge and its mirror image with the calculated dipole, takes out the repulsion of the hole's periodic images. Charges are Bader's, from critic2, and count the hole's own. They're only a rough guide to a shift, since a hole makes its atom's basin swell, and the border between two atoms of one element moves easily. So a species' gain of Bader electrons overstates what the hole draws from the slab, most of all where its atom is bonded to the surface. A bond here is a distance within about 0.4 Å of the sum of two covalent radii.", "scale": "The calculation gives only differences, so each functional is made to match one measured line of each element, which no shift depends on: F 1s at 694.31 eV in HF gas (as given by Beach, 1985); N 1s at 405.52 eV in NH3 gas (as given by Jana and Herbert, 2023); Ru 3d5/2 at 280 eV from the Fermi level in ruthenium (as given by the X-Ray Data Booklet).", "known_errors": "Our lab check was on faces of metals, clean and with atoms or small molecules. r²SCAN missed 19 measured shifts of the substrate's own top atoms by 0.07 eV on average, or 20% of their mean size (RPBE by 0.06 eV and PBEsol by 0.06 eV), and by 0.1 at most, and had the right sign in 15 of the 15 of 0.2 eV or more. It missed 34 binding energies by 0.20 eV on average, or 0.05% (RPBE by 0.26 eV and PBEsol by 0.27 eV), and by 0.7 at most. In a change of those from one species or surface to another it missed by 0.29 eV, or 23% of the changes' mean size. That met our own marks. It had no case like this one, with such a species on this sort of substrate, so these values' errors may be larger. On the molecules by which we chose the PAW files, r²SCAN's shifts differed on average from those of all-electron PySCF, whose whole core relaxes, by 0.03 eV for F (3%; 8 molecules; 0.01 eV in the final-state part alone), 0.04 eV for N (1%; 8 molecules; 0.02 eV in the final-state part alone) and 0.34 eV for Ru (5%; 3 molecules; 0.07 eV in the final-state part alone). In tests on Al, Cu or Ru, a line moved by 0.02 eV on average and 0.07 at most with the holes twice as far apart, at the same coverage (6 holes, in PBEsol); by 0.01 eV on average and 0.02 at most with a finer k-mesh (6 holes, in PBEsol); by 0.04 eV on average and 0.14 at most with a cutoff of 600 eV and exact projectors (6 holes, in r²SCAN). At the top of a tall species the holes' distance moved one by 0.11 eV. No thicker slab of a metal was tested. No shift of a surface species from a free molecule was checked against measurements, and such a one also has the error of the face's vacuum level. The lines are for this coverage, and include the field of the species in the other cells. In three PBEsol tests outside metals, a quarter of the coverage moved a line by 0.14 to 0.37 eV, or 14 to 27% of the species' change to the vacuum level. A line also depends on its structure: bonds 0.02 Å shorter moved one molecule's Hf 4f by 0.22 eV.", "substrate": {"about": "Its own lines are of a hole in a supercell of 96 atoms of the bulk crystal, at the slab's calculated lattice. The scales' crystals have lattices of their own, so even a pure metal's line can differ a little from the one that sets its scale.", "binding_energy_eV": {"Ru 3d5/2": {"r²SCAN": 279.99, "RPBE": 280.0, "PBEsol": 279.99}}, "clean_face's_work_function_eV": {"r²SCAN": 5.05, "RPBE": 4.87, "PBEsol": 5.17}, "work_function_with_the_species_in_r²SCAN_eV": 5.71}, "lines": [{"line": "F 1s", "atom": "F1", "which_is": "F, bonded to 3 Ru of the surface", "atoms_like_it_with_itself": 2, "bond_lengths_ang": {"surface Ru": [2.18, 2.25, 2.3]}, "height_over_the_clean_face's_outermost_heavy_atom_ang": 1.6, "binding_energy_eV": {"r²SCAN": 683.1, "RPBE": 683.14, "PBEsol": 683.28}, "shifts": [{"from": "free NF3's F bonded to N", "eV": {"r²SCAN": -6.65, "RPBE": -6.58, "PBEsol": -6.32}, "initial-state_part_in_r²SCAN_eV": -2.46, "final-state_part_in_r²SCAN_eV": -4.19}], "in_r²SCAN": {"bader_charge_without_and_with_the_hole_e": [-0.64, -0.04], "species'_gain_of_bader_electrons_with_the_hole": 0.47, "range_of_the_like_atoms'_initial-state_shifts_from_this_one_eV": [0.0, 0.08], "correction_for_the_hole's_images_already_included_eV": -0.01}}, {"line": "N 1s", "atom": "N2", "which_is": "N, bonded to Ru of the surface", "atoms_like_it_with_itself": 1, "bond_lengths_ang": {"surface Ru": [1.62]}, "height_over_the_clean_face's_outermost_heavy_atom_ang": 2.1, "binding_energy_eV": {"r²SCAN": 396.86, "RPBE": 396.87, "PBEsol": 397.07}, "shifts": [{"from": "free NF3's N bonded to 3 F", "eV": {"r²SCAN": -12.3, "RPBE": -12.14, "PBEsol": -11.88}, "initial-state_part_in_r²SCAN_eV": -6.31, "final-state_part_in_r²SCAN_eV": -5.99}], "in_r²SCAN": {"bader_charge_without_and_with_the_hole_e": [-0.47, -0.62], "species'_gain_of_bader_electrons_with_the_hole": 1.14, "correction_for_the_hole's_images_already_included_eV": 0.0}}, {"line": "F 1s", "atom": "F3", "which_is": "F, bonded to 2 Ru of the surface", "atoms_like_it_with_itself": 1, "bond_lengths_ang": {"surface Ru": [2.14, 2.16]}, "height_over_the_clean_face's_outermost_heavy_atom_ang": 1.7, "binding_energy_eV": {"r²SCAN": 682.78, "RPBE": 682.83, "PBEsol": 682.95}, "shifts": [{"from": "free NF3's F bonded to N", "eV": {"r²SCAN": -6.97, "RPBE": -6.89, "PBEsol": -6.65}, "initial-state_part_in_r²SCAN_eV": -2.82, "final-state_part_in_r²SCAN_eV": -4.15}], "in_r²SCAN": {"bader_charge_without_and_with_the_hole_e": [-0.64, -0.03], "species'_gain_of_bader_electrons_with_the_hole": 0.44, "correction_for_the_hole's_images_already_included_eV": -0.01}}, {"line": "Ru 3d5/2", "atom": "Ru4", "which_is": "surface Ru bonded to 9 Ru, and to F of the species", "atoms_like_it_with_itself": 8, "bond_lengths_ang": {"Ru": "2.56 to 2.77", "species F": [2.25]}, "height_over_the_clean_face's_outermost_heavy_atom_ang": 0.0, "binding_energy_eV": {"r²SCAN": 279.75, "RPBE": 279.76, "PBEsol": 279.78}, "shifts": [{"from": "the substrate's own line", "eV": {"r²SCAN": -0.25, "RPBE": -0.24, "PBEsol": -0.21}, "initial-state_part_in_r²SCAN_eV": -0.17, "final-state_part_in_r²SCAN_eV": -0.08}], "in_r²SCAN": {"bader_charge_without_and_with_the_hole_e": [0.15, -0.14], "range_of_the_like_atoms'_initial-state_shifts_from_this_one_eV": [-0.1, 0.09], "correction_for_the_hole's_images_already_included_eV": 0.0}}, {"line": "Ru 3d5/2", "atom": "Ru5", "which_is": "surface Ru bonded to 9 Ru, and to N of the species", "atoms_like_it_with_itself": 1, "bond_lengths_ang": {"Ru": "2.72 to 2.96", "species N": [1.62]}, "height_over_the_clean_face's_outermost_heavy_atom_ang": 0.4, "binding_energy_eV": {"r²SCAN": 281.04, "RPBE": 280.91, "PBEsol": 280.87}, "shifts": [{"from": "the substrate's own line", "eV": {"r²SCAN": 1.04, "RPBE": 0.91, "PBEsol": 0.88}, "initial-state_part_in_r²SCAN_eV": 0.69, "final-state_part_in_r²SCAN_eV": 0.35}], "in_r²SCAN": {"bader_charge_without_and_with_the_hole_e": [0.41, 0.04], "correction_for_the_hole's_images_already_included_eV": 0.0}}], "agreement_of_the_functionals": {"shifts_whose_sign_they_agree_on": 5, "shifts_whose_sign_they_disagree_on": 0, "their_mean_span": "0.25 eV, or 5% of the shifts' mean size"}, "clean_face's_top_atoms'_binding_energies_in_r²SCAN_eV": ["Ru bonded to 9 Ru, 0.0 Å deep: 279.65", "Ru bonded to 12 Ru, 2.0 Å deep: 280.16"], "structure": {"about": "In Å, with z along the outward normal. The atoms with lines are numbered, and the rest of the species and the slab's nearest atoms follow.", "cell_ang": [[10.788, 0.0, 0.0], [-5.394, 9.343, 0.0], [0.0, 0.0, 19.0]], "atoms": ["F1 0.00 0.00 0.00", "N2 -2.81 -1.55 0.44", "F3 -1.41 2.87 0.08", "Ru4 -0.06 -1.55 -1.63", "Ru5 -2.79 -1.59 -1.18", "F -1.44 -5.51 0.03", "Ru -0.13 3.12 -1.62", "Ru -2.73 3.11 -1.61", "Ru 1.25 0.73 -1.63", "Ru -2.74 -6.23 -1.62", "Ru -0.10 -6.24 -1.61", "Ru -1.42 -3.94 -1.63", "Ru -1.42 0.74 -1.65", "Ru 1.29 -0.80 -3.67", "Ru -0.08 -3.12 -3.65", "Ru -1.44 -0.81 -3.69", "Ru 2.65 -1.59 -1.63", "Ru 1.30 -3.89 -1.64", "Ru -4.16 -3.89 -1.63", "Ru -5.48 -1.57 -1.63", "Ru -4.15 0.76 -1.62", "Ru -2.77 -3.11 -3.68", "Ru -4.09 -0.81 -3.69", "Ru 3.97 -3.87 -1.64", "Ru -6.82 0.73 -1.64"]}, "run_times": ["the ground state of a slab in VASP, in PBEsol and then RPBE and then r²SCAN (68 atoms): 1,510 s on 16 vCPUs (AMD EPYC).", "a core hole of a slab in VASP, in PBEsol and then RPBE and then r²SCAN, 5 runs (68 atoms): 1,043 to 1,325 s each on 16 vCPUs (AMD EPYC, Intel Xeon)."]}